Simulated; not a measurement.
{"formula": "Li2CO3", "space_group": "P6_3/mcm", "property": "relaxed structure and formation energy", "method": {"name": "r²SCAN", "program": "dft", "known_error": "On oxides and halides in our tests, it missed measured formation enthalpies by 0.07 eV per atom and volumes by 1% on average. Its competing phases and elements may have used one too. Put on one zero, their energies agreed within 0.13 meV per atom in nine of ten, but about one magnetic run in fifty ended in another state."}, "notes": ["A learned potential took the relaxation's first steps, and DFT finished it. No distortion of lower symmetry was looked for, except any that an order of spins or orbitals brings, so the crystal may be unstable against one.", "The hull is built from a list of measured and predicted phases of these elements, in the same method. Most of those were relaxed by a learned potential and then loosely by DFT, which in a few left the potential's cell as it was.", "The formation energy is relative to bcc Li, graphite and O₂ molecules.", "A real form can lie above another if it is made at high pressure or temperature. DFT can also misrank two forms, as r²SCAN puts rutile above anatase, and hcp Co above bcc.", "The gap in r²SCAN is typically 20 to 30% too narrow, by our tests."], "values": {"formation_energy_eV_per_atom": -1.977, "energy_above_hull_meV_per_atom": 47, "cohesive_energy_eV_per_atom": 5.19, "band_gap_eV": 4.46, "gap_is_direct": false, "least_direct_gap_eV": 4.96, "density_g_per_cm3": 2.54, "volume_Å3_per_atom": 8.04, "magnetic_order": "none", "dimensions_of_bonding": 3, "is_polar": false, "nearest_neighbours_Å": {"C–O": 1.29, "Li–O": 2.12}, "neighbours": {"Li": "6 O at 2.12 Å [LiO₆ octahedron, angles 85 to 103°]", "C": "3 O at 1.29 Å", "O": "1 C at 1.29 Å and 4 Li at 2.12 Å"}, "shortest_distances_of_other_pairs_Å": {"Li–Li": 2.65}, "lowest_mixture_of_other_formulas": [{"formula": "Li4O(CO3)", "space_group": "Cm", "share_of_atoms": 0.75, "formation_energy_eV_per_atom": -1.936, "structure_is_from": "the Materials Project"}, {"formula": "CO2", "space_group": "Pa-3", "share_of_atoms": 0.25, "formation_energy_eV_per_atom": -1.365, "structure_is_from": "the Materials Project"}], "energy_above_that_mixture_meV_per_atom": -183}, "measured": ["Measured on Li2CO3 (monoclinic, C2/c): density 2.11 g/cm³.", "Measured on Li2CO3 (C2/c): density 2.11 g/cm³ (273 K).", "Measured on Li2CO3 (monoclinic, C2/c): density 2.11 g/cm³ (298 K).", "Measured on Li2CO3 (C2/c): formation enthalpy -1215.9 kJ/mol (298 K).", "Measured on Li2CO3 (C2/c): formation enthalpy -1215.9 kJ/mol, or -2.1003 eV/atom (298 K).", "Measured on Li2CO3 (C2/c): formation enthalpy -290.1 kcal/mol.", "Measured on Li2CO3 (C2/c): optical gap 7.5 eV (roughly, between 7.1 and 7.6 eV by the onset's assumed shape, at 295 K, by reflection electron energy loss spectroscopy).", "Measured on Li2CO3 (C2/c): volume 9.74 Å³/atom (diffraction)."], "structure": {"cell": {"a": 4.587, "c": 5.296}, "sites": [["Li", "4d", "1/3", "2/3", 0], ["C", "2a", 0, 0, 0.25], ["O", "6g", 0.2813, 0, 0.25]], "relaxed_in": "r²SCAN", "before_relaxation": {"source": "a calculated one from the Materials Project", "space_group": "P6_3/mcm", "cell": {"a": 4.653, "c": 5.383}, "sites": [["Li", "4d", "1/3", "2/3", 0], ["C", "2a", 0, 0, 0.25], ["O", "6g", 0.2801, 0, 0.25]]}}, "notes_on_the_results": {"notes": ["Through its 6 O, Li shares faces with 2 Li, edges with 3 Li, and corners with 6 Li (Li–O–Li 124°) and 6 C. Through its 3 O, C shares corners with 12 Li.", "The crystal lies 47 meV per atom above another structure of this formula, a measured one (COD 9009642) in space group C2/c. That structure has a formation energy of −2.024 eV per atom and 9.7 Å³ per atom, and is listed with 12 atoms in its primitive cell. On its own mesh of k-points, that structure's gap is 5.9 eV in r²SCAN.", "The relaxed crystal is itself among the listed phases, one from the Materials Project, and the Materials Project or the COD lists a sample in its space group.", "No moments survive from a start with parallel spins.", "The band gap is indirect, from K to Γ. The least direct gap lies at K."]}, "run_times": {"relaxation_and_ground_state": ["r²SCAN single point, 2 runs (12 atoms): 7 s (5×5×5 k-mesh, spin-polarised) and 7 s (448 k-points) on 4 vCPUs (AMD EPYC).", "r²SCAN relaxation (12 atoms, 5×5×5 k-mesh, 6 steps): 6 s on 4 vCPUs (AMD EPYC).", "r²SCAN single point with band energies, 2 runs (12 atoms, 5×5×5 k-mesh): 5 s (bands at 6 k-points) and 7 s (bands at 73 k-points) on 4 vCPUs (AMD EPYC).", "Together these used 2.1 vCPU-minutes."]}}